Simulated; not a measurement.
{"formula": "BaSbF", "space_group": "P2_1/m", "property": "Bader charges", "method": {"name": "r²SCAN+rVV10, with Bader's analysis of the density", "program": "our DFT code", "known_error": "In our tests on over 100 crystals, our DFT code's and VASP's mean charges of an element differed by 0.01 e in the median, and by about 0.3 e at most, in perchlorates, where our DFT code's match a calculation with all the electrons."}, "notes": ["A Bader charge is not an oxidation state: in a salt it's usually smaller, and in an alloy it also counts how the atoms share the space.", "Our own script averages the atoms' charges, and gives any maximum of the density on a bond between two like atoms of a non-metal or metalloid to those atoms.", "Electrons between the atoms, as in an electride, count as an atom's unless the density has a maximum there.", "The values leave out spin–orbit coupling."], "caution": "The crystal's structure or ground state is in some doubt; see the notes after the results.", "structure": {"cell": {"a": 4.578, "b": 4.458, "c": 8.464, "beta": 92.25}, "sites": [["Ba", "2e", 0.2381, 0.25, 0.3301], ["Sb", "2e", 0.7118, 0.25, 0.0064], ["F", "2e", 0.7507, 0.25, 0.4998]], "relaxed_in": "r²SCAN+rVV10", "starting_structure": "a calculated one from the Alexandria database"}, "values": {"mean_charges_e": {"Ba": 1.52, "Sb": -0.66, "F": -0.87}, "mean_basin_volumes_Å3": {"Ba": 27.3, "Sb": 40.7, "F": 17.4}}, "ground_state": {"method": "r²SCAN+rVV10", "program": "our DFT code", "energy_above_hull_meV_per_atom": 70, "magnetic_order": "none"}, "repeats": [{"of": "Bader's analysis", "report": ["The program critic2 divided VASP's r²SCAN+rVV10 density of our DFT code's structure among the atoms by Bader's method.", "Bader charges, in e, as each element's mean: Ba +1.52, Sb −0.65 and F −0.86."]}], "notes_on_the_results": {"notes": ["The remaining notes are on the crystal's structure and ground state.", "The ground state's bands, in r²SCAN+rVV10, touch or overlap only slightly, and that functional can close a real gap."]}, "run_times": {"this_property": ["Our DFT code, r²SCAN+rVV10 single point with Bader charges (6 atoms, 504 k-points): 14 s on 16 vCPUs (Intel Xeon)."]}}